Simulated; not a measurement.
{"series": "on several surfaces: first LaCp₃ binds at X–H and loses Cp as CpH; then H₂O replaces the grafted group's Cp with OH, releasing CpH (twice); and in this step the grafted group loses OH as H₂O to another X–H", "what_changes": "the surface", "about": "These values are gathered from the members' own records, and the series may have further members that aren't given here. A pair of members is compared in the methods that have both. The methods disagree on it if two put it in opposite orders, each by more than any stated margin, and it's otherwise too close to tell if one is within that margin. Signs are counted likewise. A percentage is null where the mean size is within the margin. Agreement between methods doesn't show that they're right.", "quantities": [{"quantity": "the barrier from the lowest earlier minimum on the surface to the saddle, in eV", "methods_and_checks": [{"for": ["amorphous SiO₂ with 4.1 OH per nm²"], "about": "Plane-wave PAW DFT on slabs in VASP 6.6.1, with no zero-point terms. A learned potential proposed the structures, r²SCAN+rVV10 converged them, and any other method is a single point on those. This sort of step hasn't been checked against measurements. Where 17 of our saddles' energies from the gas were set against experiments, mostly for small molecules on silicon and metals, r²SCAN+rVV10 was off by 0.38 eV on average (70% of their mean size), and too low in 16. On the same structures the error was 0.30 eV (55%) in rev-vdW-DF2, 0.28 eV (51%) in RPBE. These checks, and any counts of repeated searches, are from calculations in our DFT code, another code. On our DFT code's structures for 81 cases, VASP's barriers and energies differed from that code's by a mean 0.016 eV in r²SCAN+rVV10 (1.4% of their mean size), by 0.009 eV or less in HSE06-D3(BJ) and RPBE (under 1%), and by 0.031 eV in rev-vdW-DF2 (3%). In the 38 quickest of 64 cases that were repeated whole, r²SCAN+rVV10's values differed by a median 0.013 eV (1%). But three of those searches ended with another path or site, and had values up to fourfold, or 1.5 eV, apart. RPBE has no dispersion term, so can put a state that dispersion binds, as it does a large adsorbed molecule, far too high. The methods' agreement is therefore also counted without it. A value “on a cluster” is a hybrid's on the slab, corrected to the named method on a cluster that is cut from it, and so isn't independent of that hybrid's."}, {"for": ["hydroxylated α-Al₂O₃(0001), with 15.3 bridging OH per nm²"], "about": "Plane-wave PAW DFT on slabs in VASP 6.6.1, with no zero-point terms. A learned potential proposed the structures, r²SCAN+rVV10 converged them, and any other method is a single point on those. This sort of step hasn't been checked against measurements. Where 17 of our saddles' energies from the gas were set against experiments, mostly for small molecules on silicon and metals, r²SCAN+rVV10 was off by 0.38 eV on average (70% of their mean size), and too low in 16. On the same structures the error was 0.30 eV (55%) in rev-vdW-DF2, 0.28 eV (51%) in RPBE. These checks, and any counts of repeated searches, are from calculations in our DFT code, another code. On our DFT code's structures for 81 cases, VASP's barriers and energies differed from that code's by a mean 0.016 eV in r²SCAN+rVV10 (1.4% of their mean size), by 0.009 eV or less in HSE06-D3(BJ) and RPBE (under 1%), and by 0.031 eV in rev-vdW-DF2 (3%). In the 38 quickest of 64 cases that were repeated whole, r²SCAN+rVV10's values differed by a median 0.013 eV (1%). But three of those searches ended with another path or site, and had values up to fourfold, or 1.5 eV, apart. RPBE has no dispersion term, so can put a state that dispersion binds, as it does a large adsorbed molecule, far too high. The methods' agreement is therefore also counted without it."}], "members": [{"member": "amorphous SiO₂ with 4.1 OH per nm²", "note": "Its own record lists a doubt. Its first exchange was kept to paired silanols, and so may be at another site than that exchange's own record has. It lies at whichever site of one amorphous patch its own search chose, so a difference from another member can be that of their sites.", "r²SCAN+rVV10": 0.03, "HSE06-D3(BJ)": 0.05, "rev-vdW-DF2": 0.03, "RPBE": 0.08, "ωB97M-V on a cluster": 0.09}, {"member": "hydroxylated α-Al₂O₃(0001), with 15.3 bridging OH per nm²", "r²SCAN+rVV10": 0.54, "HSE06-D3(BJ)": 0.61, "rev-vdW-DF2": 0.57, "RPBE": 0.65}], "agreement": {"margin": 0.03, "all methods but RPBE and ωB97M-V on a cluster": {"on_each_member's_sign": {"agree": 1, "disagree": 0, "too_close_to_tell": 1}, "on_each_pair's_order": {"agree": 1, "disagree": 0}}, "all methods": {"on_each_member's_sign": {"agree": 1, "disagree": 0, "too_close_to_tell": 1}, "on_each_pair's_order": {"agree": 1, "disagree": 0}}, "HSE06-D3(BJ) against r²SCAN+rVV10": {"on_each_member's_sign": {"agree": 1, "disagree": 0, "too_close_to_tell": 1}, "on_each_pair's_order": {"agree": 1, "disagree": 0}, "mean_difference": 0.045, "mean_absolute_difference_as_percent_of_the_mean_size": 15.8, "mean_absolute_difference_in_changes_between_members_as_percent_of_their_mean_size": 9.8}, "rev-vdW-DF2 against r²SCAN+rVV10": {"on_each_member's_sign": {"agree": 1, "disagree": 0, "too_close_to_tell": 1}, "on_each_pair's_order": {"agree": 1, "disagree": 0}, "mean_difference": 0.015, "mean_absolute_difference_as_percent_of_the_mean_size": 5.3, "mean_absolute_difference_in_changes_between_members_as_percent_of_their_mean_size": 5.9}, "RPBE against r²SCAN+rVV10": {"on_each_member's_sign": {"agree": 1, "disagree": 0, "too_close_to_tell": 1}, "on_each_pair's_order": {"agree": 1, "disagree": 0}, "mean_difference": 0.08, "mean_absolute_difference_as_percent_of_the_mean_size": 28.1, "mean_absolute_difference_in_changes_between_members_as_percent_of_their_mean_size": 11.8}}}, {"quantity": "the largest rise on the whole way from the reactants to the products, any desorption included, in eV", "methods_and_checks": [{"for": ["amorphous SiO₂ with 4.1 OH per nm²"], "about": "Plane-wave PAW DFT on slabs in VASP 6.6.1, with no zero-point terms. A learned potential proposed the structures, r²SCAN+rVV10 converged them, and any other method is a single point on those. This sort of step hasn't been checked against measurements. Where 17 of our saddles' energies from the gas were set against experiments, mostly for small molecules on silicon and metals, r²SCAN+rVV10 was off by 0.38 eV on average (70% of their mean size), and too low in 16. On the same structures the error was 0.30 eV (55%) in rev-vdW-DF2, 0.28 eV (51%) in RPBE. These checks, and any counts of repeated searches, are from calculations in our DFT code, another code. On our DFT code's structures for 81 cases, VASP's barriers and energies differed from that code's by a mean 0.016 eV in r²SCAN+rVV10 (1.4% of their mean size), by 0.009 eV or less in HSE06-D3(BJ) and RPBE (under 1%), and by 0.031 eV in rev-vdW-DF2 (3%). In the 38 quickest of 64 cases that were repeated whole, r²SCAN+rVV10's values differed by a median 0.013 eV (1%). But three of those searches ended with another path or site, and had values up to fourfold, or 1.5 eV, apart. RPBE has no dispersion term, so can put a state that dispersion binds, as it does a large adsorbed molecule, far too high. The methods' agreement is therefore also counted without it. A value “on a cluster” is a hybrid's on the slab, corrected to the named method on a cluster that is cut from it, and so isn't independent of that hybrid's."}, {"for": ["hydroxylated α-Al₂O₃(0001), with 15.3 bridging OH per nm²"], "about": "Plane-wave PAW DFT on slabs in VASP 6.6.1, with no zero-point terms. A learned potential proposed the structures, r²SCAN+rVV10 converged them, and any other method is a single point on those. This sort of step hasn't been checked against measurements. Where 17 of our saddles' energies from the gas were set against experiments, mostly for small molecules on silicon and metals, r²SCAN+rVV10 was off by 0.38 eV on average (70% of their mean size), and too low in 16. On the same structures the error was 0.30 eV (55%) in rev-vdW-DF2, 0.28 eV (51%) in RPBE. These checks, and any counts of repeated searches, are from calculations in our DFT code, another code. On our DFT code's structures for 81 cases, VASP's barriers and energies differed from that code's by a mean 0.016 eV in r²SCAN+rVV10 (1.4% of their mean size), by 0.009 eV or less in HSE06-D3(BJ) and RPBE (under 1%), and by 0.031 eV in rev-vdW-DF2 (3%). In the 38 quickest of 64 cases that were repeated whole, r²SCAN+rVV10's values differed by a median 0.013 eV (1%). But three of those searches ended with another path or site, and had values up to fourfold, or 1.5 eV, apart. RPBE has no dispersion term, so can put a state that dispersion binds, as it does a large adsorbed molecule, far too high. The methods' agreement is therefore also counted without it."}], "members": [{"member": "amorphous SiO₂ with 4.1 OH per nm²", "note": "Its own record lists a doubt. Its first exchange was kept to paired silanols, and so may be at another site than that exchange's own record has. It lies at whichever site of one amorphous patch its own search chose, so a difference from another member can be that of their sites.", "r²SCAN+rVV10": 0.94, "HSE06-D3(BJ)": 0.91, "rev-vdW-DF2": 0.87, "RPBE": 0.6, "ωB97M-V on a cluster": 0.94}, {"member": "hydroxylated α-Al₂O₃(0001), with 15.3 bridging OH per nm²", "r²SCAN+rVV10": 1.55, "HSE06-D3(BJ)": 1.53, "rev-vdW-DF2": 1.49, "RPBE": 1.14}], "agreement": {"margin": 0.03, "all methods but RPBE and ωB97M-V on a cluster": {"on_each_member's_sign": {"agree": 2, "disagree": 0}, "on_each_pair's_order": {"agree": 1, "disagree": 0}}, "all methods": {"on_each_member's_sign": {"agree": 2, "disagree": 0}, "on_each_pair's_order": {"agree": 1, "disagree": 0}}, "HSE06-D3(BJ) against r²SCAN+rVV10": {"on_each_member's_sign": {"agree": 2, "disagree": 0}, "on_each_pair's_order": {"agree": 1, "disagree": 0}, "mean_difference": -0.025, "mean_absolute_difference_as_percent_of_the_mean_size": 2.0, "mean_absolute_difference_in_changes_between_members_as_percent_of_their_mean_size": 1.6}, "rev-vdW-DF2 against r²SCAN+rVV10": {"on_each_member's_sign": {"agree": 2, "disagree": 0}, "on_each_pair's_order": {"agree": 1, "disagree": 0}, "mean_difference": -0.065, "mean_absolute_difference_as_percent_of_the_mean_size": 5.2, "mean_absolute_difference_in_changes_between_members_as_percent_of_their_mean_size": 1.6}, "RPBE against r²SCAN+rVV10": {"on_each_member's_sign": {"agree": 2, "disagree": 0}, "on_each_pair's_order": {"agree": 1, "disagree": 0}, "mean_difference": -0.375, "mean_absolute_difference_as_percent_of_the_mean_size": 30.1, "mean_absolute_difference_in_changes_between_members_as_percent_of_their_mean_size": 11.5}}}, {"quantity": "the reaction energy, in eV"}]}